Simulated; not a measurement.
{"what": "The least recoil energy that knocks F off a surface, as in sputtering and in the ion step of plasma atomic layer etching", "surface": "a rearranged form of amorphous Al₂O₃ with OH, then modified (added HF: 1 in the cell, or 0.9 per nm²)", "kick": "It's given to the F atom, along the outward normal.", "series": "Other records change the material, its ending, the modifier, its coverage, the kicked atoms or the angle.", "method": "Born–Oppenheimer molecular dynamics in plane-wave PAW DFT, with r²SCAN in VASP, a cutoff of 400 eV and no dipole correction. It has Γ alone, Gaussian smearing of 0.08 eV, whose free energy it follows, and the PAW files Al, F, H and O.", "search": "The kicked atoms are given one common velocity, and the rest start still, at 0 K. Velocity Verlet moves them on VASP's forces, with no thermostat and a time step that keeps each move under about 0.1 Å. As bonds stretch, the electrons are solved again from spin-polarised starts, and a lower state is taken. A trial near the threshold then goes back to about where that state became the lower. The energy that it still gains is added to the outward motion of the kicked atoms and their ligands. A trial ends once the leading atom has turned back, or has come clear, with whatever it carries, by 2.5 Å more than the covalent radii's sum and at least 4 Å, or by 0.8 Å less once it's over the whole slab and pulled by under 0.2 eV/Å. One that does neither in 1.6 ps or 700 steps, or that nears the slab's next image, counts as not leaving. One that is clear counts as leaving if it has energy to spare. That is its kinetic energy along the normal, less the binding that remains and the numerical drift of the total energy, of which a hot molecule, or one with atoms that weren't kicked, is charged only its rise's share. The binding comes from the slab and the fragment calculated apart, each neutral and as it stands. Kicks are tried until one that takes it off and one that doesn't lie within 6%. That assumes that a stronger kick never does less, which can fail where the atom runs into others or can take them with it. Where that seemed likely, a weaker kick was tried too.", "limits": "This is one site and one direction, and counts only the first flight. What leaves is taken to be neutral, and the electrons stay in their lowest state that was found. Their total spin is free to change, which a real flight may be too quick for, and would then cost more. There are no vibrations, which would spread the threshold, and no spin–orbit coupling, which would lower it for a heavy open-shell atom. It isn't the ion energy at which sputtering begins, since an ion passes on only part of its energy, and that has to be turned outwards.", "check_against_measurements": "Three thresholds in r²SCAN were checked against electron-beam damage. A threshold's largest part is the energy to free an atom, which was checked by 24 elements' cohesive energies, without zero-point or spin–orbit terms. In r²SCAN those are a mean of 0.36 eV (6%) off, and the differences between elements 0.51 eV (25%), of which 94% have the right sign. The three thresholds meet the marks that were set beforehand, and those differences miss theirs, of 20%. Neither check has a surface of this sort, so it's unchecked.", "slab": "Al₃₆FH₁₅O₆₁, over 111 Å². The slab was cut from a glass that the learned potential PET-MAD-S 1.6 quenched from the melt, and that r²SCAN+rVV10 relaxed to zero stress. Its lower part is held, and carries three split water molecules. That potential placed the water, and annealed the slab, and r²SCAN+rVV10 then chose among several forms. This is one patch of 1.1 nm² of one glass, whose sites differ from each other and from other patches'. All that, and any count in its name, describes the surface as it was first made. A further search with nothing added, on learned potentials and then in DFT, found a rearranged form, which is the start here. Its energy against the first, in eV a cell, is -0.96 in r²SCAN+rVV10, -0.97 in RPBE and -1.06 in rev-vdW-DF2. Back bonds broken: 7 Al–O. New ones: 8 Al–O. It has 2 fewer OH and 1 more H₂O. Some H has gone into the slab, down to 3.7 Å under its top cation. A real surface needn't have this form. The modified layer is the lowest, in r²SCAN+rVV10 in our DFT code, of those that learned potentials proposed after 3,841 trial structures. A plasma leaves a layer that is less ordered, and often thicker. Its lattice is r²SCAN+rVV10's, from our DFT code. Its free atoms were relaxed in r²SCAN in VASP, to a largest force of 0.03 eV/Å.", "threshold_in_r²SCAN": {"eV": 8.54, "between_eV": [8.244, 8.697], "found": "where the spare energy vanishes, by interpolation", "the_F_leaves_just_above_it_as": "F", "ratio_to_the_frozen_removal_energy": 1.19}, "doubts": ["Some of these results are doubtful; see the notes after them."], "the_kicked_atoms": {"about": "In r²SCAN, before the kick. Bonds are judged by distance, up to 1.25 times the covalent radii's sum, but none is counted between a compound's cations, and only one for an H on a non-metal. Bader's charges scatter by about 0.1 e between like atoms.", "kicked_mass_Da": 19.0, "depth_of_the_F_under_the_highest_atom_Å": 0.72, "bonds_to_the_rest_Å": {"F–Al": [1.66]}, "Bader_charges_e": {"the_kicked_F": -0.86, "mean_of_the_atoms_that_hold_it": {"Al": 2.48}}, "the_slab's_gap_on_these_k_points_eV": 4.25}, "frozen_removal_energy": {"about": "The energy to take the kicked atoms far away with every atom frozen, theirs and the slab's, as single points on the r²SCAN structure. The slab and the free atoms are each neutral, and each the lowest that a few starting spins led to. The other methods start from r²SCAN's electronic states, and only rVV10 has long-range dispersion. Nothing relaxes, so it's more than a desorption energy.", "eV": {"r²SCAN": 7.16, "r²SCAN+rVV10": 7.18, "PBEsol": 7.37, "RPBE": 6.86, "HSE06": 6.99}, "the_methods": "agree that it costs energy", "spread_eV": 0.5, "spread_%_of_r²SCAN's": 7.1, "moments_in_r²SCAN_μB": {"free F": 1, "the slab that is left": 1.0}}, "trials_in_r²SCAN": [{"kick_eV": 8.244, "outcome": "F comes clear, but would fall back", "after_fs": 78, "steps_calculated": 60, "highest_rise_Å": 3.88, "kinetic_energy_along_the_normal_eV": 0.91, "binding_that_remains_eV": 1.46, "spare_eV": -0.62, "gained_by_changes_of_spin_state_eV": 0.02, "drift_of_the_total_energy_%_of_the_kick": 0.8}, {"kick_eV": 8.697, "outcome": "F leaves", "after_fs": 54, "steps_calculated": 45, "highest_rise_Å": 3.3, "kinetic_energy_along_the_normal_eV": 1.7, "binding_that_remains_eV": 1.29, "spare_eV": 0.34, "gained_by_changes_of_spin_state_eV": 0.02, "drift_of_the_total_energy_%_of_the_kick": 0.8}, {"kick_eV": 10.32, "outcome": "F leaves", "after_fs": 43, "steps_calculated": 39, "highest_rise_Å": 3.27, "kinetic_energy_along_the_normal_eV": 3.58, "binding_that_remains_eV": 1.28, "spare_eV": 2.22, "gained_by_changes_of_spin_state_eV": 0.03, "drift_of_the_total_energy_%_of_the_kick": 0.8}], "the_slowest_flight_that_left": {"about": "In r²SCAN, after the kick of 8.697 eV. The rise, the kinetic energy and the pull are along the normal, for the centre of mass of the kicked atoms with any ligands that hung on them, less any that have broken away. Their moment is that within the PAW spheres, which hold only part of it.", "columns": ["fs", "rise_Å", "kinetic_energy_eV", "the_cell's_potential_energy_eV", "pull_back_eV_per_Å", "moment_μB"], "rows": [[5.89, 0.54, 7.34, 1.32, 3.59, 0.0], [12.51, 1.07, 5.48, 2.97, 3.26, 0.0], [18.81, 1.51, 4.2, 4.06, 2.61, 0.0], [27.42, 2.03, 3.04, 5.13, 1.92, 0.0], [37.92, 2.57, 2.26, 5.9, 1.09, 0.34], [48.42, 3.04, 1.85, 6.28, 0.65, 0.41]], "hardest_pull_eV_per_Å": 3.65, "at_a_rise_of_Å": 0.63, "as_F_comes_clear": {"angle_from_the_normal_deg": 22, "kinetic_energy_of_its_sideways_motion_eV": 0.29, "kinetic_energy_of_the_slab_eV": 0.35, "largest_move_of_an_atom_of_the_slab_Å": 0.46}}, "least_energy_of_a_particle_that_could_give_the_kick": {"about": "By the kinematics of one elastic head-on collision, from the r²SCAN threshold. They hold only for one direct hit from behind the atom, as by an electron that has crossed a thin foil, and aren't thresholds for a plasma's ions.", "an_ion_eV": {"He": 14.8, "Ne": 8.55, "Ar": 9.77, "Kr": 14.2, "Xe": 19.3}, "an_electron_keV": 69.2}, "tests_of_the_method": {"The frozen removal energy in r²SCAN on a shifted 2×2 mesh": {"eV": 7.17, "difference_eV": 0.01, "difference_%": 0.2}}, "structure": {"about": "In Å, with atoms counted from 0.", "cell": [[10.363, 0.0, 0.0], [-0.074, 10.699, 0.0], [0.0, 0.0, 26.2]], "symbols": ["Al", "Al", "O", "O", "O", "Al", "O", "Al", "O", "O", "O", "Al", "O", "O", "O", "Al", "O", "Al", "Al", "Al", "Al", "O", "O", "O", "O", "Al", "O", "O", "O", "Al", "O", "Al", "O", "Al", "Al", "O", "O", "O", "O", "Al", "O", "O", "Al", "O", "H", "H", "O", "H", "H", "O", "H", "H", "Al", "Al", "O", "O", "O", "O", "O", "Al", "O", "Al", "Al", "O", "O", "Al", "O", "Al", "Al", "Al", "O", "Al", "O", "O", "Al", "O", "O", "Al", "Al", "O", "Al", "O", "Al", "Al", "Al", "Al", "Al", "O", "O", "O", "O", "O", "O", "O", "H", "O", "O", "O", "O", "O", "H", "O", "O", "H", "O", "O", "H", "H", "F", "H", "H", "H", "H"], "positions": [[1.776, 5.05, 4.104], [1.059, 2.227, 4.485], [7.309, 9.059, 3.923], [9.895, 2.857, 3.856], [2.843, 6.349, 4.106], [8.641, 10.293, 4.097], [2.407, 3.369, 4.13], [9.449, 4.684, 4.081], [7.394, 1.112, 4.008], [9.609, 8.793, 4.656], [0.419, 4.942, 5.326], [3.141, 7.388, 5.432], [5.21, 2.731, 4.013], [3.776, 9.044, 5.201], [1.708, 0.529, 4.281], [8.071, 7.672, 4.858], [9.387, 0.712, 5.424], [8.473, 2.212, 4.85], [3.864, 3.176, 5.336], [5.698, 9.097, 4.78], [2.936, 10.63, 5.5], [1.593, 7.613, 6.329], [4.031, 1.361, 5.509], [7.882, 4.029, 4.639], [8.667, 6.339, 3.703], [10.305, 8.272, 6.16], [9.011, 7.104, 6.36], [6.329, 7.542, 5.528], [4.096, 6.629, 6.674], [0.954, 4.024, 6.782], [0.801, 2.328, 6.245], [0.226, 0.58, 6.739], [2.728, 4.054, 6.619], [5.694, 1.061, 4.626], [6.879, 4.149, 6.114], [1.936, 10.629, 6.955], [9.971, 9.604, 7.252], [5.972, 10.427, 5.972], [5.134, 4.168, 6.174], [5.875, 6.843, 7.183], [7.274, 5.504, 7.122], [7.605, 2.534, 6.503], [4.009, 4.947, 7.604], [0.467, 5.129, 2.828], [0.559, 4.656, 2.0], [9.216, 6.821, 3.071], [5.081, 10.394, 3.52], [5.632, 10.403, 2.731], [5.85, 3.325, 3.611], [9.748, 10.666, 2.761], [9.607, 0.713, 2.198], [1.074, 0.032, 3.696], [8.951, 5.974, 7.774], [1.748, 7.212, 8.046], [10.009, 4.467, 7.886], [5.199, 5.774, 8.667], [2.449, 5.699, 8.543], [9.813, 1.313, 8.265], [0.047, 7.07, 8.521], [6.015, 10.047, 7.674], [4.232, 3.177, 8.409], [10.212, 4.294, 9.684], [2.743, 10.345, 8.483], [8.682, 5.599, 9.681], [2.439, 8.63, 8.883], [9.102, 9.946, 8.771], [6.198, 8.347, 8.233], [8.02, 1.78, 8.053], [6.166, 2.753, 10.637], [0.586, 1.635, 9.855], [4.537, 10.496, 8.603], [4.945, 5.672, 10.41], [2.219, 11.737, 9.406], [6.936, 2.557, 9.121], [3.221, 2.677, 9.793], [3.625, 4.259, 10.679], [8.561, 8.495, 9.708], [6.807, 8.377, 9.946], [2.663, 8.308, 10.659], [7.611, 0.023, 8.275], [8.764, 2.76, 12.049], [-0.731, 2.801, 10.542], [2.315, 5.328, 10.277], [4.726, 0.001, 10.419], [7.018, 10.812, 12.171], [9.891, 7.085, 10.285], [7.588, 5.666, 11.139], [1.341, 12.194, 11.705], [10.993, 5.572, 10.696], [3.387, 6.728, 10.853], [3.464, -0.917, 11.14], [7.255, 1.87, 11.82], [8.436, 4.488, 12.385], [8.844, 6.911, 11.838], [1.93, 11.421, 11.799], [1.46, 3.317, 9.548], [9.766, 2.042, 13.289], [4.67, 1.752, 10.676], [6.22, 4.476, 11.05], [6.315, 6.939, 10.83], [5.168, 2.898, 8.388], [10.066, 10.616, 10.214], [0.867, 8.236, 11.02], [-0.786, 10.439, 11.07], [6.255, 9.94, 10.787], [8.61, 10.103, 12.374], [0.769, 12.338, 12.503], [8.621, 7.751, 12.262], [6.024, 10.675, 13.496], [0.551, 9.152, 10.858], [9.726, 2.286, 14.217], [9.183, 5.006, 12.724], [9.11, 10.438, 13.129]], "held_atoms": [0, 1, 2, 3, 4, 5, 6, 7, 8, 9, 10, 11, 12, 13, 14, 15, 16, 17, 18, 19, 20, 21, 22, 23, 24, 25, 26, 27, 28, 29, 30, 31, 32, 33, 34, 35, 36, 37, 38, 39, 40, 41, 42, 43, 44, 45, 46, 47, 48, 49, 50, 51], "kicked_atoms": [108], "direction_of_the_kick": [0, 0, 1], "moves_of_over_0.2_Å_by_the_end_of_the_trial_at_8.697_eV": {"Al 84": [-0.1, 0.03, 0.35], "O 91": [-0.11, 0.01, 0.21], "O 104": [-0.1, 0.0, 0.35], "O 105": [-0.14, -0.06, 0.28], "F 108": [0.67, 0.1, 3.3], "H 110": [-0.13, -0.34, 0.0], "H 112": [-0.11, -0.3, 0.33]}}, "notes_on_the_results": {"doubts": ["At 8.244 eV much binding remained where the trajectory stopped, 1.46 eV (18% of the kick). That usually means that the fragment still shares charge with the slab, which r²SCAN exaggerates. Any further loss to the slab is neglected."]}, "run_times": ["r²SCAN relaxation in VASP (113 atoms): 317 s on 32 vCPUs (Intel Xeon).", "single point in VASP (r²SCAN), 7 runs (112 to 113 atoms): 53 to 206 s each on 32 vCPUs (AMD EPYC, Intel Xeon).", "single points of a free atom or molecule in VASP, in several spin states (r²SCAN) (1 atoms): 45 s on 16 vCPUs (AMD EPYC).", "a leg of a r²SCAN trajectory in VASP, 3 runs (113 atoms): 2,177 to 3,416 s each on 32 vCPUs (AMD EPYC).", "single points in VASP (r²SCAN, r²SCAN+rVV10, PBEsol, RPBE), 2 runs (112 to 113 atoms): 70 to 199 s each on 32 vCPUs (AMD EPYC, Intel Xeon).", "single points of a free atom or molecule in VASP, in several spin states (r²SCAN, r²SCAN+rVV10, PBEsol, RPBE) (1 atoms): 59 s on 16 vCPUs (AMD EPYC).", "r²SCAN single point in VASP, with Bader's charges by critic2 (113 atoms): 96 s on 32 vCPUs (Intel Xeon).", "single points in VASP (r²SCAN, HSE06), 2 runs (112 to 113 atoms): 345 to 783 s each on 32 vCPUs (Intel Xeon).", "single points of a free atom or molecule in VASP, in several spin states (r²SCAN, HSE06) (1 atoms): 47 s on 16 vCPUs (AMD EPYC)."]}